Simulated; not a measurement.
{"formula": "Ca3Fe4Ga4", "space_group": "I-43m", "property": "magnetic ground state among collinear orders", "method": {"name": "r²SCAN", "program": "dft", "known_error": "On metals of V to Ni other than oxides and halides in our tests, it told rightly whether a magnet has a net moment or is an antiferromagnet in 82 of 96, made strong magnets' net moments 14% too large on average, and gave moments to 13 of 22 that have no magnetic order. Its competing phases and elements may have used any of our builds. Put on one zero, their energies agreed within 0.13 meV per atom in nine of ten, but about one magnetic run in fifty ended in another state."}, "notes": ["The moments are spins alone, and a site's is that within a sphere whose radius is about 0.4 of its atom's shortest bond.", "r²SCAN puts the magnetic metals Cr, Fe and Co too low in energy beside many of their compounds, so one that has been made can seem unstable, most of all where that element is among its competing phases.", "Plain r²SCAN's moments in the antiferromagnetic metals that we tested were about right where the measured ones are large, but 1 to 2 μB too high where those are about 2 μB or less. Plain r²SCAN also gives moments, small or large, to many metals that have no magnetic order."], "caution": "Some of these results are doubtful; see the notes after them.", "structure": {"cell": {"a": 7.552}, "sites": [["Ca", "6b", 0, 0.5, 0.5], ["Fe", "8c", 0.1128, 0.1128, 0.1128], ["Ga", "8c", 0.2981, 0.2981, 0.2981]], "relaxed_in": "r²SCAN", "starting_structure": "a calculated one from the Open Quantum Materials Database"}, "values": {"magnetic_order": "antiferromagnetic", "kind_of_order_is_decided_in_this_method": false, "net_moment_μB_per_formula_unit": 0.0, "site_moments_μB": {"Fe": [2.64, -2.64]}, "list_of_orders": [{"order": "the ground state's order (spins opposed in none of the Fe–Fe pairs at 2.42 Å and all at 4.76 Å)", "energy_meV_per_magnetic_atom": -2.9}, {"order": "spins opposed in none of the Fe–Fe pairs at 2.42 Å and half at 4.76 Å", "energy_meV_per_magnetic_atom": -2.2}, {"order": "parallel spins", "energy_meV_per_magnetic_atom": 0}, {"order": "spins opposed in 1/4 of the Fe–Fe pairs at 2.42 Å and half at 4.76 Å", "energy_meV_per_magnetic_atom": 57}]}, "ground_state": {"method": "r²SCAN", "program": "dft", "energy_above_hull_meV_per_atom": 137}, "notes_on_the_results": {"notes": ["By their coarse meshes of k-points, the list's energies can be several meV off.", "The magnetic order is undecided, since the lowest states are too close to rank with confidence. One of them has a net moment of 8.6 μB per formula unit, and the values are for another. Spins are parallel out to 2.41 Å, and opposed in all of the Fe–Fe pairs at 4.78 Å and in none at 6.09 Å. The spins form (100) layers 1.7 to 2.1 Å apart, two up and two down.", "This is the lowest state found from nine collinear starts. The list's distances and energies, per Fe, are from rougher runs with fewer k-points, on the structure relaxed from parallel spins. With the two compared states relaxed and with the full k-points, this state lies 3.3 meV per Fe below parallel spins. The list leaves out further states, from +97 up."]}}